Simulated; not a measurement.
{"formula": "Ti2V4Fe3C3", "space_group": "C2/c", "property": "plasma frequency and Fermi velocity", "method": {"name": "r²SCAN", "program": "The DFT code and BoltzTraP2 26.3.1", "known_error": "In our tests on 28 metals, its plasma frequencies missed the measured ones by 13% in the median and were mostly too high, most of all in the magnets Fe and FeSn, at 1.7 and 2.6 times the measured."}, "notes": ["BoltzTraP2 interpolated the bands from 4942 irreducible k-points. The sums over the Fermi surface are at 300 K, without spin–orbit coupling. The plasma frequency is Drude's, unscreened. All electrons are taken to have one mean free path λ, which isn't calculated. Correlations that make electrons heavier are left out.", "These are the figures of the magnetic order that is given, and can change much with that order.", "The remaining notes are on the crystal's structure and ground state.", "r²SCAN puts the magnetic metals Cr, Fe and Co too low in energy beside many of their compounds, so one that has been made can seem unstable, most of all where that element is among its competing phases.", "r²SCAN can give a metal moments that are too large, or that the real one lacks, and can choose the wrong order."], "caution": "The crystal's structure or ground state is in some doubt; see the notes after the results.", "values": {"plasma_frequency_eV": 2.33, "rms_fermi_velocity_1e5_m_per_s": 2.08, "resistivity_times_mean_free_path_1e-16_ohm_m2": 20.2, "lowest_plasma_frequency_eV": 1.99, "highest_plasma_frequency_eV": 2.55, "resistivity_times_mean_free_path_along_best_axis_1e-16_ohm_m2": 17.5, "resistivity_times_mean_free_path_along_worst_axis_1e-16_ohm_m2": 25.8, "spin_polarisation_of_current_percent": 13}, "structure": {"cell": {"a": 8.719, "b": 5.027, "c": 13.041, "beta": 103.28}, "sites": [["Ti", "8f", 0.044, 0.0821, 0.8896], ["V", "8f", 0.1114, 0.4109, 0.0839], ["V", "8f", 0.2246, 0.4185, 0.4161], ["Fe", "4e", 0, 0.4269, 0.25], ["Fe", "8f", 0.2439, 0.1592, 0.25], ["C", "4c", 0.25, 0.25, 0], ["C", "8f", 0.0828, 0.2482, 0.4999]], "relaxed_in": "r²SCAN", "starting_structure": "a calculated one from the Open Quantum Materials Database"}, "ground_state": {"method": "r²SCAN", "program": "dft", "energy_above_hull_meV_per_atom": 106, "magnetic_order": "ferromagnetic", "kind_of_order_is_decided_in_this_method": false}, "notes_on_the_results": {"notes": ["The plasma frequency is 2.55 eV at 6° from a, 2.42 along b and 1.99 at 6° from the normal to the ab plane, with a root mean square of 2.33.", "The resistivity times λ is 17.5 × 10⁻¹⁶ Ω m² at 6° from the normal to the bc plane, 19.0 along b and 25.8 at 6° from c, with a harmonic mean of 20.2.", "The mean plasma frequency is 1.75 eV for the majority spin and 1.54 eV for the minority spin, which add in squares. In these sums the two spins have 0.32 and 0.24 states per eV and atom, with root-mean-square velocities of 2.05 and 2.11 × 10⁵ m/s. With one relaxation time, the current's spin polarisation is 13%, in favour of the majority spin.", "The remaining notes are on the crystal's structure and ground state.", "The magnetic order is undecided, since the lowest states are too close to rank with confidence."]}, "run_times": {"this_property": ["r²SCAN single point with band energies, 35 runs (24 atoms, 300 k-points, spin-polarised): from 48 s (bands at 160 k-points) to 5.3 min (bands at 291 k-points) on 16 vCPUs, summing to 90 min.", "BoltzTraP2, band interpolation and Boltzmann transport, 4 runs (24 atoms): from 4 s (22 bands, 82 irreducible k-points) to 12 s (24 bands, 1,587 irreducible k-points) on 4 vCPUs (AMD EPYC), summing to 25 s.", "BoltzTraP2, band interpolation and Boltzmann transport (24 atoms, 24 bands, 4,942 irreducible k-points): 58 s on 32 vCPUs (AMD EPYC).", "Together these used 24 vCPU-hours."]}}